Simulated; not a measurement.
{"formula": "VPd4Pt3", "space_group": "Immm", "property": "Bader charges", "method": {"name": "r²SCAN, with Bader's analysis of the density", "program": "our DFT code", "known_error": "In our tests on over 100 crystals, our DFT code's and VASP's mean charges of an element differed by 0.01 e in the median, and by about 0.3 e at most, in perchlorates, where our DFT code's match a calculation with all the electrons."}, "notes": ["Sites are numbered by element in the order of the structure's list, and are given only where an element's atoms differ by 0.05 e or more.", "A Bader charge is not an oxidation state: in a salt it's usually smaller, and in an alloy it also counts how the atoms share the space.", "Our own script averages the atoms' charges, and gives any maximum of the density on a bond between two like atoms of a non-metal or metalloid to those atoms.", "Electrons between the atoms, as in an electride, count as an atom's unless the density has a maximum there.", "The values leave out spin–orbit coupling.", "The remaining notes are on the crystal's structure and ground state.", "r²SCAN can give a metal moments that are too large, or that the real one lacks, and can choose the wrong order."], "values": {"mean_charges_e": {"V": 1.42, "Pd": -0.04, "Pt": -0.42}, "charges_of_unlike_sites_e": {"Pd1": 0.01, "Pd2": -0.08}, "mean_basin_volumes_Å3": {"V": 9.2, "Pd": 14.7, "Pt": 16.9}}, "structure": {"cell": {"a": 3.88, "b": 3.917, "c": 15.596}, "sites": [["V", "2a", 0, 0, 0], ["Pd", "4i", 0, 0, 0.2522], ["Pd", "4j", 0.5, 0, 0.1217], ["Pt", "2c", 0.5, 0.5, 0], ["Pt", "4j", 0.5, 0, 0.3803]], "relaxed_in": "r²SCAN", "starting_structure": "a calculated one from the Alexandria database"}, "ground_state": {"method": "r²SCAN", "program": "our DFT code", "energy_above_hull_meV_per_atom": 0, "magnetic_order": "antiferromagnetic"}, "run_times": {"this_property": ["Our DFT code, r²SCAN single point with Bader charges (16 atoms, 400 k-points, spin-polarised): 2.4 min on 16 vCPUs (AMD EPYC)."]}}